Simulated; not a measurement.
{"property": "migration barrier, by several methods", "host": "Si3N4", "host_structure": "β-phase", "defect": "interstitial Ti", "charge": 2, "unpaired_electrons": 2, "definition": "The highest point of the lowest path that was found on which the guest can travel without end in at least one direction, counted from the defect's lowest form (a form is a relaxed local minimum), at a fixed charge and spin. As for diffusion in equilibrium, the path needn't pass through that form, though a guest that starts there has to get out of it first. The guest may take a host atom's site while that atom stays beside it (within 3.3 Å for the lowest form, unless the path has a lower one, and about 4.3 Å on the way, or 0.3 Å more in the larger cell). It leaves out the energy to form the defect, and any trapping at others. That path is r²SCAN's, for travel along [0 0 1]. A rough first look in r²SCAN tried the charges +4, +3 and +2. This one was taken as the lowest of those over part of the gap. It needn't be the stable one at a given Fermi level.", "in_every_method": "The structures are r²SCAN's, in fixed supercells on the host's r²SCAN lattice, and the other methods' values are at those. A method shares the doubts of those that it builds on. There is no zero-point, thermal or spin–orbit term, and the two functionals have no added dispersion term. The number of unpaired electrons is held. A charged cell has a uniform background, and no correction, which would nearly cancel in a barrier.", "check_against_measurements": "Only the two functionals were set against measurements of anything like this defect. The search can miss a lower form or path, which no later method would mend, and a measured barrier can include trapping or be along a harder direction.", "methods": [{"method": "r²SCAN", "program": "dft", "how": "Plane-wave PAW DFT, on the host's r²SCAN lattice, with the supercell fixed and all atoms free. Forms were relaxed from many starts and joined by climbing-image elastic bands, in r²SCAN at 420 eV, in 126 sites with one mean-value k-point. The search then went on from its low forms and hops in 280 sites with the Γ point. In all it took 63 relaxations and 24 bands in r²SCAN. r²SCAN's barrier is from single points on the deciding structures, at 520 eV with one mean-value k-point. Those runs were made earlier, and aren't among the times below.", "known_error": "It missed 10 loosely measured barriers of interstitials, most in nitrides, by 0.43 eV on average (at worst 1.15 too low).", "barrier_eV": 0.67}, {"method": "HSE06", "program": "dft", "how": "r²SCAN's value, plus the change from r²SCAN to HSE06 in self-consistent single points, in 126 sites at 520 eV with one mean-value k-point.", "known_error": "With its own structures it did about as well as r²SCAN on those.", "barrier_eV": 0.7}, {"method": "RPA+ on r²SCAN's orbitals", "program": "dft", "how": "r²SCAN's value, plus the change from r²SCAN to exact exchange with random-phase correlation and a local short-range correction, evaluated once on r²SCAN's orbitals. That is for the whole cell of 126 sites at 500 eV, without the cores' correlation, at the one k-point (½, ½, 0).", "known_error": "It wasn't checked on this sort of defect, and was no nearer than r²SCAN to other guests' measured barriers. Another k-point moved its change by up to 0.24 eV in a test with a small gap, and by 0.03 or less in four others.", "barrier_eV": 0.65, "each_run_with_its_scf": ["33.7 minutes on 32 vCPUs, with 32 GiB", "39.1 minutes on 32 vCPUs, with 32 GiB"]}, {"method": "RPA+ on HSE06's orbitals", "program": "dft", "how": "HSE06's value, plus the change from HSE06 to exact exchange with random-phase correlation and a local short-range correction, evaluated once on HSE06's orbitals. That is for the whole cell of 126 sites at 500 eV, without the cores' correlation, at the one k-point (½, ½, 0).", "known_error": "It wasn't checked on this sort of defect, and was no nearer than r²SCAN to other guests' measured barriers. Other k-points moved its change by up to 0.05 eV in five hops in Si and Ge.", "barrier_eV": 0.66, "each_run_with_its_scf": ["38.3 minutes on 32 vCPUs, with 43 GiB", "52.2 minutes on 32 vCPUs, with 43 GiB"]}, {"method": "CCSD(T) embedded in RPA+", "program": "dft", "how": "The value in RPA+ on HSE06's orbitals, plus the change when coupled cluster with singles, doubles and perturbative triples replaces it for 58 electrons on and around 1 Ti and 6 N, in the same cell and at the same k-point. It keeps about 8 to 11 virtual natural orbitals for each occupied one, with an MP2 correction for more. The rest of the crystal stays in RPA+.", "known_error": "It wasn't checked on this sort of defect, and was no nearer than r²SCAN to other guests' measured barriers. A larger region or more virtual orbitals moved it by up to 0.03 eV in five simple closed-shell hops.", "barrier_eV": 0.69, "each_run_with_its_scf_and_rpa": ["105.2 minutes on 60 vCPUs, with 89 GiB", "108.4 minutes on 60 vCPUs, with 91 GiB"]}], "warnings_in_those_runs": {"correlation_precision": "With these settings, the correlated method runs partly below double precision."}, "structures": {"about": "r²SCAN's places in the smaller cell, in Å, of the atoms near the change, at the minimum and then at the saddle, where like atoms are paired by nearness. The saddle needn't lie beside the minimum, so the arrows needn't show a single hop, and an atom's periodic image may be nearer to the guest than the place that is shown. A star marks CCSD(T)'s region.", "unit_cell_ang": [[7.605, 0.0, 0.0], [-3.803, 6.587, 0.0], [0.0, 0.0, 2.906]], "supercell_ang": [[0.0, 0.0, 8.717], [0.0, 13.173, 0.0], [-11.408, -6.587, 0.0]], "atoms": ["Ti* 0.00 0.00 0.00 → -0.07 0.22 -0.73", "N* -0.97 2.07 -0.71 → -1.04 2.16 -0.73", "N* 2.28 -0.20 -0.71 → 2.28 -0.21 -0.73", "N* -2.27 0.20 0.71 → -2.29 0.22 0.70", "N* -1.31 -1.87 -0.71 → -1.28 -1.87 -0.73", "N* 1.31 1.87 0.71 → 1.30 1.88 0.69", "N* 0.97 -2.07 0.71 → 1.03 -2.19 0.72", "N 1.38 1.97 -2.19 → 1.30 1.88 -2.15", "N -2.39 0.20 -2.18 → -2.29 0.22 -2.15", "Si -2.48 1.16 -0.75 → -2.55 1.20 -0.73", "Si 2.25 1.57 -0.75 → 2.27 1.57 -0.73", "Si -0.23 2.73 0.75 → -0.24 2.73 0.75", "Si -2.25 -1.57 0.75 → -2.21 -1.54 0.74", "Si 0.24 -2.73 -0.75 → 0.26 -2.76 -0.73", "Si 2.48 -1.17 0.75 → 2.44 -1.18 0.74", "Si -0.20 2.68 -2.19 → -0.24 2.73 -2.20", "N 1.02 -2.18 -2.18 → 1.03 -2.19 -2.18", "Si -2.22 -1.52 -2.19 → -2.21 -1.54 -2.19", "Si 2.42 -1.16 -2.19 → 2.44 -1.18 -2.20", "N -1.02 2.17 2.18 → -1.03 2.20 2.18", "N -1.37 -1.97 2.19 → -1.36 -1.97 2.18", "N 2.40 -0.21 2.18 → 2.38 -0.22 2.18"]}, "run_times": ["r²SCAN single point, in the DFT code, 2 runs (127 atoms): 17 to 22 s each on 16 vCPUs (AMD EPYC).", "HSE06 single point, in the DFT code, 2 runs (127 atoms): 125 to 134 s each on 16 vCPUs (AMD EPYC).", "RPA+ single point on r²SCAN's orbitals, in the DFT code, 2 runs (127 atoms): 2,025 to 2,351 s each on 32 vCPUs (AMD EPYC).", "RPA+ single point on HSE06's orbitals, in the DFT code, 2 runs (127 atoms): 2,297 to 3,132 s each on 32 vCPUs (AMD EPYC).", "CCSD(T) within RPA+ single point on HSE06's orbitals, in the DFT code, 2 runs (127 atoms): 6,315 to 6,505 s each on 60 vCPUs (Intel Xeon)."]}